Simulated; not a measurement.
{"material": "amorphous Hf₅₇Sc₄₃ oxide", "nominal_atomic_percent": {"Hf": 20.47, "O": 64.09, "Sc": 15.44}, "how_its_cells_were_made": "The learned potential PET-MAD-S 1.6 cooled 6 melts of about 103 atoms (starting temperature 3900 to 4500 K) at 86 to 300 K/ps, with its pressure corrected to DFT's, to 45% of their starting temperature, and then to 300 K in a few ps. VASP, in r²SCAN+rVV10 without spin, then relaxed each glass's atoms and volume at 0 K. Springs kept the hot anions from pairing. So fast a quench leaves more disorder than a real glass has, and the composition may really crystallise or unmix.", "cell": "Number 6 of 6. One cell's values scatter about the glass's.", "atoms_in_the_cell": {"Hf": 21, "O": 66, "Sc": 16}, "structure": {"method": "A learned potential's quench, last relaxed in r²SCAN+rVV10 by our DFT code.", "cubic_cell_side_angstrom": 10.745, "positions_angstrom": {"Hf": [[6.06, 0.75, 7.67], [6.36, 6.23, 10.31], [6.39, 3.24, 5.47], [1.33, 4.78, 5.84], [1.43, 8.36, 0.31], [8.39, 1.74, 2.1], [6.77, 7.45, 4.4], [0.58, 1.78, 6.95], [0.77, 4.39, 1.91], [3.81, 3.82, 7.56], [7.86, 3.45, 9.97], [4.71, 9.05, 9.8], [6.38, 10.72, 4.16], [10.61, 7.87, 7.77], [1.03, 9.64, 5.47], [8.09, 8.96, 9.38], [10.26, 0.4, 10.38], [3.49, 4.18, 10.72], [8.78, 10.71, 5.97], [0.47, 3.72, 9.56], [3.63, 9.59, 6.73]], "O": [[9.98, 9.13, 6.32], [4.1, 10.55, 0.63], [2.36, 5.63, 1.61], [7.8, 5.66, 3.33], [5.25, 10.38, 6.03], [0.58, 1.68, 9.14], [10.32, 4.87, 0.38], [7.08, 5.06, 8.8], [2.91, 9.43, 4.75], [7.4, 6.65, 6.13], [7.41, 9.25, 5.12], [3.05, 3.56, 5.54], [9.5, 1.27, 7.28], [5.04, 5.21, 0.87], [8.82, 7.28, 8.4], [0.93, 7.41, 9.4], [7.52, 2.97, 3.6], [4.08, 8.11, 8.02], [5.24, 6.31, 3.26], [2.03, 0.29, 6.78], [4.41, 10.61, 8.47], [5.16, 2.42, 6.92], [5.11, 3.84, 3.93], [1.71, 8.37, 6.92], [6.64, 1.97, 9.3], [9.92, 3.07, 2.68], [0.26, 8.85, 3.81], [1.34, 10.31, 0.09], [9.16, 2.09, 0.07], [8.12, 8.17, 2.73], [3.23, 7.74, 10.44], [5.34, 4.82, 6.42], [10.64, 7.8, 1.47], [8.77, 9.93, 0.53], [4.08, 2.55, 1.31], [1.59, 3.04, 0.5], [4.63, 0.91, 3.8], [7.11, 1.29, 5.78], [2.26, 0.81, 2.64], [2.16, 6.07, 4.46], [4.49, 5.46, 9.07], [9.41, 3.93, 8.69], [6.72, 0.42, 2.01], [8.09, 4.09, 5.95], [7.64, 5.06, 0.67], [2.02, 5.01, 9.6], [7.62, 10.19, 7.74], [7.89, 7.54, 0.2], [6.89, 2.78, 1.06], [2.92, 5.65, 6.93], [4.98, 7.41, 5.56], [3.77, 2.79, 9.36], [5.45, 7.85, 0.7], [6.28, 7.83, 8.96], [2.57, 8.31, 2.15], [6.44, 10.08, 10.26], [10.47, 5.66, 3.17], [0.06, 0.65, 5.12], [1.74, 3.26, 3.26], [10.04, 9.59, 9.06], [8.55, 0.32, 3.73], [10.33, 0.64, 1.85], [5.54, 9.1, 3.18], [0.03, 3.29, 5.37], [1.47, 3.54, 7.61], [10.62, 6.0, 6.78]], "Sc": [[3.6, 2.55, 3.48], [0.52, 1.68, 3.42], [6.86, 9.12, 1.41], [4.04, 6.88, 1.76], [5.69, 6.69, 7.27], [9.64, 9.5, 2.5], [9.12, 4.24, 4.21], [1.14, 7.19, 3.18], [6.39, 4.48, 2.4], [2.59, 1.18, 0.67], [5.69, 1.25, 0.39], [8.63, 5.44, 7.42], [3.61, 10.01, 2.98], [8.96, 6.42, 1.6], [4.12, 5.61, 4.91], [2.72, 6.69, 8.64]]}}, "density": {"method": "The volume that VASP's r²SCAN+rVV10 gave after the learned potential's quench.", "known_error": "It was 4% from the measured density (root mean square) in 45 oxide glasses and dense films.", "g_per_cm3": 7.39}, "thermal_conductivity": {"method": "Calculated by the harmonic theory of Allen and Feldman, in r²SCAN+rVV10 without spin, by our plane-wave PAW DFT code. That relaxed the cell's atoms again at its volume, to 0.003 eV/Å, and found its force constants by perturbation theory, at 500 eV and Γ. They were interpolated to 4×4×4 wavevectors, with the long-ranged forces of the Born charges. A mode's diffusivity sums its couplings to the others by the heat flux, and we gave that sum's delta function a Gaussian's standard deviation of 1.1 meV, which is four spacings of the lower half of the modes. The modes have Bose–Einstein statistics, and the structure is frozen at every temperature. Anharmonicity, the long free paths of sound waves, any electrons' heat and a film's interfaces are left out.", "known_error": "It usually reads low, and it failed its check on films. For about 55 bulk oxide glasses at room temperature, it gave a median 0.8 of the measured value, and 0.65 to 1.1 for eight in ten. About a quarter of those were measured as diffusivities, which we multiplied by our own heat capacities. For 19 oxide and nitride films the median was 0.8 too, but that range was 0.5 to 1.6, and it predicted the changes between one laboratory's films no better than assuming none. In–Zn and In–Ga–Zn oxides read 0.45 to 0.75, and no oxide of Hf or Zr could be checked. Other temperatures are nearly unchecked, and the cold values can be much lower still, as Si₃N₄'s was at 100 K.", "at_300_k_w_per_m_k": 0.922, "along_x_y_and_z_at_300_k_w_per_m_k": [0.993, 0.906, 0.867], "by_temperature_w_per_m_k": {"100 K": 0.413, "150 K": 0.603, "200 K": 0.747, "250 K": 0.85, "300 K": 0.922, "400 K": 1.01, "500 K": 1.06, "600 K": 1.09}}, "dielectric_response": {"method": "Perturbation theory in r²SCAN+rVV10 by our DFT code, on a shifted 2×2×2 mesh, with the ions' part from the harmonic modes at Γ. One soft mode can dominate that part in a cell.", "known_error": "These weren't themselves checked against measurements. In 356 oxide cells both constants were a median 2% above those of a method in VASP, whose static constant erred by about 25% against measured oxides. That one was 1.6 to 1.8 times too high for five of nine films with much La or Zr, and only 0.4 to 0.6 of the four highest measured constants, those of Nb₂O₅, SrTa₂O₆, LaLuO₃ and a bismuth borate.", "electronic_dielectric_constant": 4.4, "static_dielectric_constant": 22.0, "mean_born_charges_e": {"Hf": 4.92, "O": -2.49, "Sc": 3.82}}, "notes_on_the_results": {"remarks": ["2 of the 6 melts showed Bragg peaks at first, and ended amorphous only when cooled again, faster."]}, "run_times": ["r²SCAN+rVV10 relaxation, perturbation theory with a field and Allen–Feldman sums in our DFT code (103 atoms): 921 s on 16 vCPUs (AMD EPYC)."]}